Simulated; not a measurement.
{"formula": "RbSnBrF2", "space_group": "P2_1/m", "property": "refractive index and optical absorption", "method": {"name": "r²SCAN+rVV10 by independent particles, moved to HSE06's gap, without excitons, local fields, phonons or spin–orbit coupling", "program": "dft", "known_error": "In our tests on 54 crystals with direct gaps over 1.2 eV, it missed the refractive index measured below the gap by 3% on average, while Abbe numbers were about a quarter too high, and absorption near the edge was often only half the measured."}, "notes": ["The onsets share the error of HSE06's gap. In our tests on 31 oxides and halides of Zn, Cd, Ga, In, Ge, Sn or Sb, HSE06's gap was nearly always narrower than the measured one, by 0.55 eV on average.", "Coordinates of k are in the reciprocal axes of the conventional cell.", "The remaining notes are on the crystal's structure and ground state.", "The gap of a halide in r²SCAN+rVV10 is typically 25 to 35% too narrow, by our tests."], "values": {"refractive_index_at_long_wavelengths": 1.84, "electronic_permittivity": 3.37, "refractive_index_at_589_nm": 1.92, "refractive_index_at_589_nm_by_polarisation": {"perpendicular to the ab plane": 1.69, "along b": 1.82, "along a": 2.2}, "birefringence_at_long_wavelengths": 0.396, "birefringence_at_589_nm": 0.508, "abbe_number": 14, "onset_of_direct_absorption_at_1_per_μm_eV": 3.96, "onset_above_band_gap_eV": 0.03, "onset_of_direct_absorption_at_10_per_μm_eV": 4.0, "direct_absorption_at_589_nm_per_μm": 0, "efficiency_of_an_ideal_solar_cell_0.5_μm_thick_by_direct_absorption_percent": 0.0}, "structure": {"cell": {"a": 5.849, "b": 6.294, "c": 7.57, "beta": 110.88}, "sites": [["Rb", "2e", 0.1605, 0.25, 0.3675], ["Sn", "2e", 0.3179, 0.25, 0.909], ["Br", "2e", 0.7914, 0.25, 0.8394], ["F", "4f", 0.2303, 0.0278, 0.7028]], "relaxed_in": "r²SCAN+rVV10", "starting_structure": "a calculated one, made by putting other elements into a structure from the Materials Project or the Crystallography Open Database and relaxing it with the learned potential PET-OMat"}, "ground_state": {"method": "r²SCAN+rVV10", "program": "dft", "energy_above_hull_meV_per_atom": 47, "magnetic_order": "none"}, "notes_on_the_results": {"notes": ["Every transition is moved up by 0.46 eV, which makes the least direct gap 3.96 eV, as in HSE06. The band gap in HSE06 is 3.93 eV, and without phonons nothing is absorbed between the two.", "The transition across r²SCAN+rVV10's least direct gap, at a point near k = (0.5, 0.27, −0.06), is weak: its Kane energy 2|p|²/m is 0.82 eV, as a mean over polarisations. The first transition at that point whose mean Kane energy is 1 eV or more lies 0.06 eV higher. But absorption is strong just above that gap, so the transition across the least direct gap doesn't describe the edge.", "Some polarisation reaches 1 per μm at 3.96 eV, and at 4.66 eV all of them do, a spread of 0.70 eV. The first polarisation lies along b and the last perpendicular to the ab plane, 90° apart.", "Up to 11 eV, the mean ε₂, smoothed by 0.1 eV, has peaks of 6.2 at 4.2 eV, 3.0 at 5.4 eV, 2.5 at 6.8 eV and 2.7 at 8.1 eV.", "Spin–orbit coupling, which is left out, narrows the band gap by 0.07 eV, but hardly changes the least direct one."]}, "run_times": {"this_property": ["HSE06 single point with band energies (10 atoms, 24 k-points, bands at 5 k-points): 15 s on 16 vCPUs (Intel Xeon).", "r²SCAN+rVV10 single point with independent-particle optics (10 atoms, 72 k-points, 36-point k-mesh for the optics, 92 bands, k·p interpolation between the k-points): 59 s on 4 vCPUs (Intel Xeon).", "r²SCAN+rVV10 single point with independent-particle optics (10 atoms, 72 k-points, 1 k-point for the optics, 24 empty bands): 52 s on 4 vCPUs (Intel Xeon).", "Together these used 11 vCPU-minutes."]}}